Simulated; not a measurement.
{"formula": "ScZrInAl", "space_group": "P4mm", "property": "optical response and colour of a metal", "method": {"name": "r²SCAN", "program": "dft", "known_error": "In our tests on 21 metals, its reflectance near 633 nm missed the measured one by 4 percentage points in the median, but by 19 to 28 in copper, TiN and AuAl₂, and in an earlier test by 38 in VN."}, "notes": ["The spectrum is that of independent particles, without local fields or spin–orbit coupling. The free electrons' damping isn't calculated, but taken as 0.1 eV. The transitions between bands are smeared by 0.1 eV, and their lifetimes, which would smooth peaks and dips, are left out.", "A reflectance is a flat surface's at normal incidence, and the colour is that of its mirror reflection in daylight. They and ε are means over polarisations. The film is free-standing and has that mean ε, and the sunlight is AM1.5G. The sphere is far smaller than the wavelength, and a value for a range is a mean over photon energy.", "These are the figures of the magnetic order that is given, and can change much with that order. The plasma energy and colour can be far off if the moments are false.", "The lowest plasmon is taken as the first energy at which ε₁ rises through zero with an ε₂ under 2, or under 5 if that zero is sharp. The strongest peak of energy loss can lie far higher. Over 8 eV ε₁ often grazes zero, so the plasmon can be many eV wide, and another zero could have counted. Its energy hasn't been tested against measurement.", "The remaining notes are on the crystal's structure and ground state.", "r²SCAN can give a metal moments that are too large, or that the real one lacks, and can choose the wrong order."], "caution": "The crystal's structure or ground state is in some doubt; see the notes after the results.", "structure": {"cell": {"a": 3.073, "c": 8.749}, "sites": [["Sc", "1a", 0, 0, 0], ["Zr", "1a", 0, 0, 0.4671], ["In", "1b", 0.5, 0.5, 0.7344], ["Al", "1b", 0.5, 0.5, 0.2347]], "relaxed_in": "r²SCAN", "starting_structure": "a calculated one from the Alexandria database"}, "values": {"unscreened_plasma_energy_of_free_electrons_eV": 3.81, "least_unscreened_plasma_energy_over_polarisations_eV": 2.59, "polarisation_of_plasmon_and_onset": "across c", "lowest_plasmon_eV": 14.26, "interband_onset_eV": null, "reflectance_percent": {"450 nm": 49, "550 nm": 47, "633 nm": 49, "650 nm": 49}, "permittivity_at_633_nm": {"ε1": 2.2, "ε2": 17}, "interband_ε2": {"0.5 eV": 46, "0.75 eV": 37, "1 eV": 25, "1.25 eV": 27, "1.5 eV": 20, "2 eV": 16, "3 eV": 15, "5 eV": 10}, "colour_CIELAB": {"L*": 74, "a*": 1, "b*": -1, "C*": 2}, "sunlight_absorbed_by_an_opaque_piece_percent": 46, "daylight_through_a_10_nm_film_percent": 27, "width_of_hyperbolic_range_eV": 0.0, "absorption_of_a_small_sphere_in_water_um2_per_um3": {"400 to 700 nm": 15, "700 to 1350 nm": 6.2}, "mean_interband_ε2_from_800_to_2500_nm": 30}, "ground_state": {"method": "r²SCAN", "program": "dft", "energy_above_hull_meV_per_atom": 67, "magnetic_order": "ferromagnetic", "kind_of_order_is_decided_in_this_method": false}, "notes_on_the_results": {"notes": ["The free electrons' plasma energy is 3.81 eV (4.3 across c and 2.6 along c). The plasmon is given for light polarised across c, where the crystal conducts best. That polarisation's ε₁ first rises through zero at 1.52 eV, but with an ε₂ of 19 that is too damped to count as a plasmon. The lowest zero that is sharp, or has little loss, is the plasmon at 14.26 eV.", "For light polarised across c, the ε₂ of the transitions between bands is already over 1 at 0.3 eV, the lowest energy that is looked at, so no onset is given. A clear window, in which it stays under 1 just above the plasmon, is looked for only where the plasmon lies under 5 eV.", "At 633 nm, depending on the polarisation, it reflects 49% across c and 47% along c, a contrast of 2 points.", "The absorption of a small sphere of it in water has no strong, clear peak between 0.5 and 5 eV, but rises to 45 μm² per μm³ by 5 eV. The sphere's plasmon needs ε₁ near −3.5 and a small ε₂.", "From 4.45 eV to 5.75 eV, ε₁ is negative for one polarisation and positive for another, and that is the widest of several such stretches. But to count as hyperbolic it has to be larger in size than ε₂ in both, and no such range is 0.05 eV wide. Within that stretch it comes nearest at 4.88 eV, where ε is −4.7 + 12i across c and 2.3 + 7.8i along c.", "The remaining notes are on the crystal's structure and ground state.", "The magnetic order is undecided, since the lowest states are too close to rank with confidence."]}, "run_times": {"this_property": ["r²SCAN single point with independent-particle optics (4 atoms, 3,200 k-points, 56 bands, k·p interpolation between the k-points, spin-polarised): 3.0 min on 4 vCPUs (AMD EPYC)."]}}